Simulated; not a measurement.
{"formula": "TmTe3", "space_group": "Cmcm", "property": "optical response and colour of a metal", "method": {"name": "r²SCAN+rVV10", "program": "our DFT code", "known_error": "In our tests on 21 metals, its reflectance near 633 nm missed the measured one by 4 percentage points in the median, but by 19 to 28 in copper, TiN and AuAl₂, and in an earlier test by 38 in VN."}, "notes": ["The spectrum is that of independent particles, without local fields or spin–orbit coupling. The free electrons' damping isn't calculated, but taken as 0.1 eV. The transitions between bands are smeared by 0.1 eV, and their lifetimes, which would smooth peaks and dips, are left out.", "The lowest plasmon is taken as the first energy at which ε₁ rises through zero with an ε₂ under 2, or under 5 if that zero is sharp. The strongest peak of energy loss can lie far higher. Over 8 eV ε₁ often grazes zero, so the plasmon can be many eV wide, and another zero could have counted. Its energy hasn't been tested against measurement.", "The remaining notes are on the crystal's structure and ground state.", "Tm is calculated as trivalent, with its 4f electrons held in the core, so their moment and levels are left out. Its PAW file is pslibrary's, regenerated with an added f projector that was set by agreement with VASP.", "The ground state's values with spin–orbit coupling are our DFT code's without it, plus the changes that VASP finds in r²SCAN, since our DFT code can't add it with our PAW files that hold 4f electrons in the core."], "structure": {"cell": {"a": 4.236, "b": 25.43, "c": 4.345}, "sites": [["Tm", "4c", 0, 0.1707, 0.25], ["Te", "4c", 0, 0.2939, 0.25], ["Te", "4c", 0, 0.5735, 0.25], ["Te", "4c", 0, 0.9264, 0.25]], "relaxed_in": "r²SCAN+rVV10", "starting_structure": "a measured one from the Crystallography Open Database"}, "values": {"unscreened_plasma_energy_of_free_electrons_eV": 6.05, "least_unscreened_plasma_energy_over_polarisations_eV": 0.63, "polarisation_of_plasmon_and_onset": "along c", "lowest_plasmon_eV": 16.89, "interband_onset_eV": null, "reflectance_percent": {"450 nm": 26, "550 nm": 51, "633 nm": 65, "650 nm": 66}, "permittivity_at_633_nm": {"ε1": -3.8, "ε2": 2.7}, "dip_in_reflectance": {"wavelength_nm": 460, "reflectance_percent": 25}, "interband_ε2": {"0.5 eV": 24, "0.75 eV": 32, "1 eV": 16, "1.25 eV": 7.3, "1.5 eV": 4.4, "2 eV": 2.2, "3 eV": 7.2, "5 eV": 12}, "plasmonic_quality_−ε1/ε2_at_633_nm": 1.4, "colour_CIELAB": {"L*": 76, "a*": 9, "b*": 28, "C*": 29}, "sunlight_absorbed_by_an_opaque_piece_percent": 42, "daylight_through_a_10_nm_film_percent": 56, "width_of_hyperbolic_range_eV": 2.0, "absorption_of_a_small_sphere_in_water_um2_per_um3": {"400 to 700 nm": 23, "700 to 1350 nm": 1.9}, "mean_interband_ε2_from_800_to_2500_nm": 17}, "ground_state": {"method": "r²SCAN+rVV10", "program": "our DFT code", "energy_above_hull_meV_per_atom": 3, "magnetic_order_without_4f_moments": "none"}, "notes_on_the_results": {"notes": ["A reflectance is a flat surface's at normal incidence, and the colour is that of its mirror reflection in daylight. They and ε are means over polarisations. The film is free-standing, and the sunlight is AM1.5G. The sphere is far smaller than the wavelength, and a value for a range is a mean over photon energy. The dip is the lowest clear local minimum from 390 to 750 nm, and its place is only rough.", "The crystal is so anisotropic that the film is calculated from the whole tensor of ε, and not from its mean. The film's value is the daylight that passes through flat grains which are much wider than the wavelength, averaged over all their orientations, for unpolarised light that falls face on. A single crystal 10 nm thick would pass 46 to 66%, depending on its orientation. A film whose grains are far smaller than its thickness would pass 56%, by Bruggeman's effective medium. We haven't tested either model of the grains against a measured film, and grains of a size between them can give a value outside both.", "The free electrons' plasma energy is 6.05 eV (7.2 along a, 0.6 along b and 7.6 along c). The plasmon is given for light polarised along c, where the crystal conducts best. That polarisation's ε₁ first rises through zero at 2.55 eV, but with an ε₂ of 4.7 that is too damped to count as a plasmon. With such a loss a zero counts only if its width is under a fifth of its energy, and this one's width is 1.22 eV. The lowest zero that is sharp, or has little loss, is the plasmon at 16.89 eV.", "Up to 8 eV, the mean ε₂ of the transitions between bands has local peaks of 31 at 0.7 eV and 13 at 4.6 eV. For light polarised along c, the ε₂ of the transitions between bands is already over 1 at 0.3 eV, the lowest energy that is looked at, so no onset is given. A clear window, in which it stays under 1 just above the plasmon, is looked for only where the plasmon lies under 5 eV.", "At 633 nm, by axis, ε is −10 + 3.4i along a, 9.6 + 1.5i along b and −11 + 3.3i along c. Depending on the polarisation, it reflects 83% along a, 27% along b and 85% along c, a contrast of 59 points by the unrounded values.", "Between 0.5 and 5 eV, a small sphere of it in water absorbs with its most prominent peak at 2.28 eV, where its cross-section for each volume is 55 μm² per μm³ and ε is −3.6 + 3.0i for the polarisation that absorbs most. The sphere's plasmon needs ε₁ near −3.5 and a small ε₂.", "From 0.3 eV, the lowest energy that is looked at, to 2.30 eV the crystal is hyperbolic: ε₁ is negative for one polarisation and positive for another, and in both larger in size than ε₂. The loss matters least at 1.60 eV, where ε is −20 + 6.1i along a, 8.9 + 1.8i along b and −22 + 5.8i along c. Its upper end is set by the negative ε₁, and just beyond it ε is −3.0 + 3.1i along c.", "Local fields would change ε most for light polarised perpendicular to its layers. The 4f electrons of Tm are held in the core, so every transition from or to them is missing."]}, "run_times": {"this_property": ["Our DFT code, r²SCAN+rVV10 single point with independent-particle optics (8 atoms, 240 k-points, 74 empty bands): 36 min on 4 vCPUs (AMD EPYC)."]}}